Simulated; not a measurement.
{"material": "amorphous SiO₂/largely crystalline HfO₂ with an oxide layer of 50% Ga and 50% Yb", "family": "dipole layers between amorphous silica and largely crystalline hafnia", "design": {"dopant": "Ga", "codopant": "Yb", "share": 50}, "added_cations_1e14_per_cm2": {"Ga": 3.63, "Yb": 3.63}, "method": "Learned potentials made this structure. NEP89 quenched the two films, and PET-MAD relaxed them, and then, with every mass set to 25 u, melted the middle of the stack at 5000 K, held it at 3200 K for 4.5 ps, cooled it to 1400 K in 9 ps and then to 100 K, and relaxed it. r²SCAN in VASP at 420 eV (PAW, Γ point, dipole correction) then relaxed it for up to 12 steps, towards 0.12 eV/Å. Atoms tagged 0 stayed where the potentials put them, and those tagged 2 moved as one body. A threshold shift is the vacuum step of a blank, which is the same stack with a layer of HfO₂, less this stack's. The learned potential is poor for open 4f shells, so it melted Lu in place of Yb, and only the DFT relaxation tells the two apart. There Yb is trivalent, with its 4f electrons held in the core, so their levels are left out of the gap. Our DFT code has no PAW file of Eu, Gd or Yb with 4f in the core, so VASP calculated these cells. The undoped ones are our DFT code's.", "check_against_measurements": "This method missed its check: for six elements, differences between mean shifts were 0.32 V off, where 0.25 was allowed and predicting no change gives 0.44. That supports a large change's direction, and not its size. The other quantities are unchecked. No measured shift was compared for Ga. No measured shift was compared for Yb.", "limits": "There is no silicon channel, gate metal or fixed charge, and the layer was put at the interface by hand. The potentials have no explicit long-range electrostatics. PET-MAD's energies favour large dipoles more than r²SCAN's do, so it probably exaggerates differences between layers. The slab's free faces can set its gap. The melt's height is fixed by an assumed volume for each oxide, which the added thickness mostly repeats.", "note": "This is one small glass. Its step scatters from glass to glass by 0.6 to 1.2 V, depending on the layer, so only the mean of many is a prediction. A state's shares are of its weight inside VASP's PAW spheres, and another division would give other shares.", "zero_of_the_shifts": "The blank only adds HfO₂ to HfO₂, which should shift nothing, yet its vacuum step lies 0.26 ± 0.05 V from that of the stack with no layer, for an unknown cause. So the zero of these shifts is unsure by about that much, and those from the blank were mostly more negative than the measured ones.", "threshold_shift_of_all_cells_V": {"mean": 0.029, "standard_error": 0.077, "cells": 128, "mean_from_the_stack_with_no_layer": 0.294}, "r2SCAN": {"vacuum_step_hafnia_less_silica_eV": -1.698, "slab_gap_eV": 3.605, "highest_filled_state_shares": {"Si": 0.0, "O": 0.9, "Hf": 0.09, "Yb": 0.0, "Ga": 0.0}, "lowest_empty_state_shares": {"Si": 0.0, "O": 0.15, "Hf": 0.84, "Yb": 0.0, "Ga": 0.0}, "threshold_shift_V": 0.736, "largest_force_left_eV_per_angstrom": 0.474, "dopants": {"Ga": {"effective_coordination_number": 4.04, "oxygen_bond_angstrom": 1.893, "share_of_its_oxygens_on_Si": 0.38, "share_of_its_oxygens_on_Hf": 0.62}, "Yb": {"effective_coordination_number": 4.79, "oxygen_bond_angstrom": 2.165, "share_of_its_oxygens_on_Si": 0.24, "share_of_its_oxygens_on_Hf": 0.76}}, "Si_O_Si_bridges": 42, "oxygens_on_one_Si": 12, "O_O_bonds": 0}, "structure_from_the_learned_potentials": {"cell_angstrom": [10.5, 10.5, 29.0], "elements": "Si O Si O O Si Si O Si O O O O Si O Si O O O O Si O Si O O Si Si Si O O O O Si O O Si O O O Si O O O Si O Si O O O O O O O Si Si O O O O O O O Si Si Si O Si O O Si O O Hf Hf Hf Hf Hf O O O Hf Hf O Hf Hf O O O O O O Hf O O O O O O Hf Hf O Hf O O O O O O Hf O O O Hf O Hf O Hf Hf O O O O O Hf O Hf O O O O O Hf Hf O Hf Hf O O O O O O O O Yb O O Ga O Yb O Yb O O O O Ga O Yb O Ga O Ga O", "tags": "11110010100100000000010111100001010100101010001010110011000111111111001122212222211122112112121211111212111212122212112122121212122112212111212211111111111111111111", "positions_angstrom": [[7.916, 5.208, 8.852], [4.301, 1.935, 12.541], [0.685, 1.977, 11.329], [0.584, 1.555, 12.884], [0.617, 8.298, 5.864], [5.634, 7.336, 8.544], [3.642, 2.641, 11.215], [6.863, 6.361, 8.994], [1.146, 6.841, 14.407], [8.092, 10.269, 7.94], [0.619, 5.64, 5.999], [4.937, 7.947, 9.856], [3.835, 1.949, 5.373], [0.667, 4.243, 6.829], [4.625, 6.351, 7.718], [8.202, 0.136, 6.345], [4.425, 3.103, 7.615], [7.179, 9.641, 5.534], [0.771, 4.534, 8.428], [8.822, 2.155, 8.574], [4.677, 1.736, 8.453], [4.424, 4.069, 11.156], [8.435, 2.931, 7.207], [2.781, 9.531, 9.581], [7.302, 3.176, 12.378], [1.119, 7.472, 11.332], [10.332, 0.426, 13.758], [1.352, 7.004, 6.46], [7.817, 1.752, 6.222], [5.42, 7.312, 5.372], [9.778, 3.491, 6.507], [0.498, 8.751, 10.525], [3.579, 0.453, 6.016], [8.014, 4.51, 10.306], [2.006, 3.444, 6.397], [3.702, 8.67, 10.62], [9.753, 10.49, 5.865], [1.272, 7.04, 8.093], [0.74, 7.381, 12.915], [5.799, 8.831, 5.938], [4.205, 9.562, 11.822], [2.869, 7.014, 5.911], [1.086, 10.06, 14.33], [7.788, 0.97, 8.988], [6.238, 1.427, 8.777], [0.658, 9.84, 6.361], [8.691, 6.509, 14.374], [2.009, 0.063, 5.807], [9.28, 6.02, 8.511], [0.725, 9.852, 7.97], [7.891, 0.418, 10.546], [7.765, 8.392, 11.629], [3.978, 0.544, 7.594], [3.627, 3.347, 6.219], [9.486, 5.156, 14.142], [0.821, 0.788, 10.23], [5.976, 8.555, 7.531], [4.214, 4.76, 5.62], [7.401, 4.099, 7.73], [0.65, 7.754, 15.667], [9.361, 4.75, 12.591], [3.924, 1.792, 9.872], [8.631, 3.728, 11.581], [0.343, 5.996, 8.952], [7.888, 9.96, 11.908], [2.729, 7.496, 11.216], [1.197, 9.867, 9.536], [9.78, 2.738, 11.049], [4.566, 9.791, 5.455], [4.319, 6.324, 6.115], [2.032, 2.877, 11.27], [0.548, 6.17, 10.536], [6.87, 4.422, 22.096], [9.458, 2.668, 23.195], [4.207, 9.671, 23.188], [6.239, 9.963, 15.496], [9.46, 9.668, 23.192], [8.311, 0.922, 23.62], [5.461, 6.169, 21.612], [2.74, 6.171, 21.807], [1.624, 4.422, 22.099], [5.899, 4.974, 18.089], [4.333, 4.886, 19.457], [8.808, 5.711, 19.396], [9.457, 6.167, 23.194], [5.501, 4.424, 23.571], [5.727, 9.511, 17.422], [1.8, 4.171, 20.05], [0.251, 7.924, 23.561], [9.542, 0.972, 15.064], [9.655, 7.579, 19.422], [1.624, 7.922, 22.091], [7.67, 1.546, 17.274], [8.31, 4.422, 23.623], [10.411, 9.615, 18.07], [0.25, 4.417, 23.569], [5.609, 4.514, 16.107], [8.124, 9.413, 16.443], [0.621, 7.526, 17.778], [9.386, 0.628, 17.005], [1.305, 0.852, 20.075], [6.873, 7.916, 22.093], [5.625, 2.913, 18.525], [2.737, 2.674, 21.811], [4.259, 8.454, 19.518], [7.103, 4.544, 19.964], [10.394, 2.516, 17.336], [0.212, 2.664, 21.613], [3.86, 2.862, 19.586], [7.991, 6.167, 21.801], [7.313, 6.569, 18.214], [5.458, 2.68, 21.611], [6.874, 0.921, 22.093], [2.737, 9.672, 21.799], [9.444, 9.605, 19.856], [5.5, 0.923, 23.56], [7.694, 2.577, 19.145], [5.574, 9.974, 19.428], [8.311, 7.914, 23.62], [9.479, 3.814, 19.524], [7.986, 2.673, 21.806], [3.06, 7.925, 23.618], [7.829, 4.048, 17.567], [4.208, 2.673, 23.197], [1.719, 7.946, 19.787], [1.621, 0.921, 22.093], [7.498, 9.002, 19.435], [3.06, 0.92, 23.618], [2.103, 6.304, 17.742], [0.209, 9.672, 21.607], [5.501, 7.922, 23.564], [2.495, 9.134, 15.268], [0.702, 2.652, 19.321], [3.06, 4.425, 23.628], [4.209, 6.172, 23.197], [3.394, 6.638, 19.144], [5.46, 9.667, 21.604], [9.261, 1.059, 19.266], [6.009, 1.321, 15.049], [6.067, 7.931, 14.967], [0.216, 6.167, 21.614], [9.965, 5.764, 17.642], [0.251, 0.916, 23.567], [7.983, 9.669, 21.811], [4.754, 6.3, 15.326], [2.352, 9.161, 17.187], [8.968, 3.959, 15.139], [4.855, 0.265, 12.994], [0.583, 5.331, 14.543], [7.144, 7.264, 13.265], [6.679, 10.243, 13.058], [7.006, 2.972, 15.723], [9.271, 10.221, 12.76], [4.71, 6.565, 17.509], [6.795, 0.99, 20.069], [2.785, 7.124, 14.601], [5.762, 4.152, 12.311], [2.491, 2.427, 18.32], [2.511, 9.888, 19.166], [4.112, 0.767, 19.639], [7.263, 8.308, 17.673], [4.23, 9.944, 14.654], [9.611, 4.12, 16.896], [5.767, 5.604, 13.375]]}, "structure_after_r2SCAN": {"cell_angstrom": [10.5, 10.5, 29.0], "elements": "Si O Si O O Si Si O Si O O O O Si O Si O O O O Si O Si O O Si Si Si O O O O Si O O Si O O O Si O O O Si O Si O O O O O O O Si Si O O O O O O O Si Si Si O Si O O Si O O Hf Hf Hf Hf Hf O O O Hf Hf O Hf Hf O O O O O O Hf O O O O O O Hf Hf O Hf O O O O O O Hf O O O Hf O Hf O Hf Hf O O O O O Hf O Hf O O O O O Hf Hf O Hf Hf O O O O O O O O Yb O O Ga O Yb O Yb O O O O Ga O Yb O Ga O Ga O", "tags": "11110010100100000000010111100001010100101010001010110011000111111111001122212222211122112112121211111212111212122212112122121212122112212111212211111111111111111111", "positions_angstrom": [[7.885, 5.183, 8.883], [4.593, 2.307, 12.369], [0.799, 2.137, 11.203], [0.735, 1.651, 12.733], [0.617, 8.298, 5.864], [5.634, 7.336, 8.544], [3.724, 2.87, 11.037], [6.863, 6.361, 8.994], [1.242, 6.906, 14.226], [8.092, 10.269, 7.94], [0.619, 5.64, 5.999], [4.976, 8.0, 9.854], [3.835, 1.949, 5.373], [0.667, 4.243, 6.829], [4.625, 6.351, 7.718], [8.202, 0.136, 6.345], [4.425, 3.103, 7.615], [7.179, 9.641, 5.534], [0.771, 4.534, 8.428], [8.822, 2.155, 8.574], [4.677, 1.736, 8.453], [4.574, 4.235, 10.81], [8.435, 2.931, 7.207], [2.861, 9.641, 9.534], [7.434, 3.171, 12.49], [1.243, 7.63, 11.271], [10.499, 0.462, 13.532], [1.352, 7.004, 6.46], [7.817, 1.752, 6.222], [5.42, 7.312, 5.372], [9.778, 3.491, 6.507], [0.587, 8.879, 10.467], [3.579, 0.453, 6.016], [7.844, 4.396, 10.304], [2.006, 3.444, 6.397], [3.839, 8.895, 10.603], [9.753, 10.49, 5.865], [1.272, 7.04, 8.093], [0.752, 7.515, 12.807], [5.799, 8.831, 5.938], [4.47, 9.934, 11.621], [2.869, 7.014, 5.911], [1.262, 10.136, 14.114], [7.788, 0.97, 8.988], [6.238, 1.427, 8.777], [0.658, 9.84, 6.361], [8.781, 6.575, 14.335], [2.009, 0.063, 5.807], [9.292, 5.968, 8.696], [0.725, 9.852, 7.97], [7.953, 0.441, 10.516], [8.048, 8.322, 11.386], [3.978, 0.544, 7.594], [3.627, 3.347, 6.219], [9.585, 5.262, 13.957], [0.926, 0.963, 10.089], [5.976, 8.555, 7.531], [4.214, 4.76, 5.62], [7.401, 4.099, 7.73], [0.74, 7.826, 15.457], [9.28, 5.022, 12.38], [3.887, 1.814, 9.839], [8.649, 3.774, 11.557], [0.39, 5.996, 8.989], [8.115, 9.871, 11.756], [2.851, 7.806, 11.34], [1.283, 9.987, 9.487], [9.873, 2.899, 11.004], [4.566, 9.791, 5.455], [4.319, 6.324, 6.115], [2.121, 3.088, 11.187], [0.774, 6.264, 10.521], [6.929, 4.496, 21.646], [9.517, 2.742, 22.745], [4.266, 9.745, 22.737], [6.408, 9.917, 15.125], [9.519, 9.742, 22.742], [8.37, 0.996, 23.17], [5.52, 6.243, 21.162], [2.798, 6.245, 21.357], [1.683, 4.496, 21.648], [6.002, 4.964, 17.67], [4.419, 4.883, 19.032], [8.887, 5.74, 19.066], [9.516, 6.241, 22.744], [5.56, 4.498, 23.121], [5.814, 9.511, 17.024], [1.788, 4.339, 19.636], [0.31, 7.998, 23.111], [9.586, 0.989, 14.758], [9.693, 7.618, 19.082], [1.683, 7.996, 21.641], [7.744, 1.542, 16.807], [8.368, 4.496, 23.172], [10.532, 9.625, 17.769], [0.309, 4.491, 23.118], [5.686, 4.468, 15.711], [8.236, 9.393, 16.153], [0.702, 7.536, 17.502], [9.48, 0.618, 16.68], [1.409, 0.976, 19.652], [6.932, 7.99, 21.642], [5.728, 2.908, 18.111], [2.796, 2.748, 21.361], [4.323, 8.474, 19.139], [7.186, 4.562, 19.544], [10.491, 2.482, 16.981], [0.271, 2.738, 21.162], [4.017, 2.868, 19.177], [8.05, 6.241, 21.351], [7.436, 6.525, 17.836], [5.517, 2.754, 21.161], [6.933, 0.995, 21.643], [2.796, 9.746, 21.349], [9.406, 9.599, 19.475], [5.559, 0.997, 23.11], [7.762, 2.569, 18.686], [5.616, 9.986, 19.001], [8.37, 7.988, 23.17], [9.522, 3.814, 19.059], [8.045, 2.747, 21.356], [3.119, 7.999, 23.168], [7.872, 4.017, 17.11], [4.266, 2.747, 22.747], [1.796, 7.938, 19.411], [1.68, 0.995, 21.643], [7.475, 8.931, 19.099], [3.119, 0.994, 23.168], [2.226, 6.368, 17.348], [0.268, 9.746, 21.157], [5.56, 7.996, 23.114], [2.668, 9.171, 14.99], [0.823, 2.759, 18.914], [3.119, 4.499, 23.178], [4.268, 6.246, 22.747], [3.508, 6.645, 18.753], [5.519, 9.741, 21.154], [9.266, 1.026, 18.854], [6.045, 1.308, 14.559], [6.197, 7.907, 14.699], [0.275, 6.241, 21.164], [10.076, 5.775, 17.347], [0.31, 0.99, 23.116], [8.042, 9.743, 21.36], [4.843, 6.266, 14.978], [2.519, 9.229, 16.876], [9.139, 3.956, 14.817], [5.142, 0.562, 12.902], [0.697, 5.386, 14.29], [7.32, 7.225, 13.01], [6.933, 10.042, 12.942], [7.136, 2.982, 15.207], [9.53, 10.19, 12.502], [4.863, 6.582, 17.145], [6.843, 1.006, 19.632], [2.884, 7.152, 14.37], [5.8, 4.038, 12.149], [2.605, 2.588, 17.934], [2.546, 9.909, 18.826], [4.164, 0.784, 19.189], [7.281, 8.252, 17.298], [4.382, 9.955, 14.386], [9.701, 4.112, 16.613], [5.896, 5.602, 13.098]]}, "run_times": ["melt and quench of 2 cells with the learned potential PET-MAD, 64 runs (164 atoms): 2,583 to 5,877 s each on 4 vCPUs (AMD EPYC, Intel Xeon).", "r²SCAN relaxation in VASP, 128 runs (164 atoms): 961 to 6,635 s each on 16 vCPUs (AMD EPYC, Intel Xeon).", "HSE06 single point in VASP, 4 runs (164 atoms): 1,147 to 1,885 s each on 16 vCPUs (AMD EPYC, Intel Xeon)."]}